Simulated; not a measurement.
{"series": "A free film of α (corundum, R-3c) Ga2O3 with (0001) faces, at its crystal's own lattice, bare", "what_changes": "the thickness", "about": "These values are gathered from the members' own records, and the series may have further members that aren't given here. A pair of members is compared in the methods that have both. The methods disagree on it if two put it in opposite orders, each by more than any stated margin, and it's otherwise too close to tell if one is within that margin. Signs are counted likewise. A percentage is null where the mean size is within the margin. Agreement between methods doesn't show that they're right.", "quantities": [{"quantity": "the mean surface energy of its two faces, in J/m²", "methods_and_checks": ["Single points, in VASP unless another code is named, on r²SCAN+rVV10 structures that the learned potential PET-MAD searched, at 0 K with static nuclei. One-shot HSE06 is HSE06's energy and levels on r²SCAN+rVV10's orbitals, without self-consistency. r²SCAN+rVV10's bare surface energies, as means over Wulff shapes, against 17 measured on oxides, nearly all by calorimetry on powders: 28% off on average (our mark is 25%), and 7 are too large in size; the changes between them are 79% off (mark 50%), and 37 of 49 go the right way. This missed our marks. The measurements disagree too: monoclinic ZrO2 has 3.45 J/m² by its heat of solution (Radha et al., 2009), and 1.93 by that of adsorbing water (Drazin and Castro, 2015). r²SCAN+rVV10's shifts of the outer atoms, against 18 from diffraction on TiO2, Al2O3, MgO and ZnO: 64% off on average (our mark is 40%), and 12 are too large in size; 16 of 18 have the right sign. This missed our marks. A search with twice the effort, from another seed, found a lower form, by over 0.02 J/m², in 0 of 40 bare films that keep their phase. The largest gain was 0.00 J/m², or 0% of their mean surface energy. The records give the forms so found, but a film with no such start may have missed as much."], "members": [{"member": "4 layers", "r²SCAN+rVV10": 1.5, "r²SCAN": 1.264, "PBEsol": 1.111, "LDA": 1.296, "one-shot HSE06": 1.068, "HSE06": 1.067}, {"member": "5 layers", "r²SCAN+rVV10": 1.505, "r²SCAN": 1.266, "PBEsol": 1.113, "LDA": 1.297, "one-shot HSE06": 1.071}, {"member": "6 layers", "r²SCAN+rVV10": 1.502, "r²SCAN": 1.262, "PBEsol": 1.109, "LDA": 1.294, "one-shot HSE06": 1.065}, {"member": "8 layers", "r²SCAN+rVV10": 1.503, "r²SCAN": 1.262, "PBEsol": 1.11, "LDA": 1.291, "one-shot HSE06": 1.067}, {"member": "10 layers", "r²SCAN+rVV10": 1.502, "r²SCAN": 1.261, "PBEsol": 1.109, "LDA": 1.292, "one-shot HSE06": 1.066}], "agreement": {"margin": 0.02, "all methods": {"on_each_member's_sign": {"agree": 5, "disagree": 0}, "on_each_pair's_order": {"agree": 0, "disagree": 0, "too_close_to_tell": 10}}, "r²SCAN against r²SCAN+rVV10": {"on_each_member's_sign": {"agree": 5, "disagree": 0}, "on_each_pair's_order": {"agree": 0, "disagree": 0, "too_close_to_tell": 10}, "mean_difference": -0.239, "mean_absolute_difference_as_percent_of_the_mean_size": 15.9, "mean_absolute_difference_in_changes_between_members_as_percent_of_their_mean_size": null}, "PBEsol against r²SCAN+rVV10": {"on_each_member's_sign": {"agree": 5, "disagree": 0}, "on_each_pair's_order": {"agree": 0, "disagree": 0, "too_close_to_tell": 10}, "mean_difference": -0.392, "mean_absolute_difference_as_percent_of_the_mean_size": 26.1, "mean_absolute_difference_in_changes_between_members_as_percent_of_their_mean_size": null}, "LDA against r²SCAN+rVV10": {"on_each_member's_sign": {"agree": 5, "disagree": 0}, "on_each_pair's_order": {"agree": 0, "disagree": 0, "too_close_to_tell": 10}, "mean_difference": -0.208, "mean_absolute_difference_as_percent_of_the_mean_size": 13.9, "mean_absolute_difference_in_changes_between_members_as_percent_of_their_mean_size": null}, "one-shot HSE06 against r²SCAN+rVV10": {"on_each_member's_sign": {"agree": 5, "disagree": 0}, "on_each_pair's_order": {"agree": 0, "disagree": 0, "too_close_to_tell": 10}, "mean_difference": -0.435, "mean_absolute_difference_as_percent_of_the_mean_size": 29.0, "mean_absolute_difference_in_changes_between_members_as_percent_of_their_mean_size": null}}}, {"quantity": "the film's energy over the compound's usual crystal, in meV per cation", "methods_and_checks": ["Single points, in VASP unless another code is named, on r²SCAN+rVV10 structures that the learned potential PET-MAD searched, at 0 K with static nuclei. One-shot HSE06 is HSE06's energy and levels on r²SCAN+rVV10's orbitals, without self-consistency. r²SCAN+rVV10's bare surface energies, as means over Wulff shapes, against 17 measured on oxides, nearly all by calorimetry on powders: 28% off on average (our mark is 25%), and 7 are too large in size; the changes between them are 79% off (mark 50%), and 37 of 49 go the right way. This missed our marks. The measurements disagree too: monoclinic ZrO2 has 3.45 J/m² by its heat of solution (Radha et al., 2009), and 1.93 by that of adsorbing water (Drazin and Castro, 2015). r²SCAN+rVV10's shifts of the outer atoms, against 18 from diffraction on TiO2, Al2O3, MgO and ZnO: 64% off on average (our mark is 40%), and 12 are too large in size; 16 of 18 have the right sign. This missed our marks. A search with twice the effort, from another seed, found a lower form, by over 0.02 J/m², in 0 of 40 bare films that keep their phase. The largest gain was 0.00 J/m², or 0% of their mean surface energy. The records give the forms so found, but a film with no such start may have missed as much."], "members": [{"member": "4 layers", "r²SCAN+rVV10": 503.6, "r²SCAN": 453.9, "PBEsol": 398.6, "LDA": 430.0, "one-shot HSE06": 432.0, "HSE06": 432.3}, {"member": "5 layers", "r²SCAN+rVV10": 403.8, "r²SCAN": 369.4, "PBEsol": 324.5, "LDA": 343.2, "one-shot HSE06": 360.7}, {"member": "6 layers", "r²SCAN+rVV10": 335.7, "r²SCAN": 311.7, "PBEsol": 273.6, "LDA": 284.1, "one-shot HSE06": 311.4}, {"member": "8 layers", "r²SCAN+rVV10": 251.6, "r²SCAN": 241.0, "PBEsol": 211.5, "LDA": 211.1, "one-shot HSE06": 251.9}, {"member": "10 layers", "r²SCAN+rVV10": 200.9, "r²SCAN": 198.3, "PBEsol": 174.0, "LDA": 167.8, "one-shot HSE06": 216.0}], "agreement": {"margin": 3.0, "all methods": {"on_each_member's_sign": {"agree": 5, "disagree": 0}, "on_each_pair's_order": {"agree": 10, "disagree": 0}}, "r²SCAN against r²SCAN+rVV10": {"on_each_member's_sign": {"agree": 5, "disagree": 0}, "on_each_pair's_order": {"agree": 10, "disagree": 0}, "mean_difference": -24.3, "mean_absolute_difference_as_percent_of_the_mean_size": 7.2, "mean_absolute_difference_in_changes_between_members_as_percent_of_their_mean_size": 15.6}, "PBEsol against r²SCAN+rVV10": {"on_each_member's_sign": {"agree": 5, "disagree": 0}, "on_each_pair's_order": {"agree": 10, "disagree": 0}, "mean_difference": -62.7, "mean_absolute_difference_as_percent_of_the_mean_size": 18.5, "mean_absolute_difference_in_changes_between_members_as_percent_of_their_mean_size": 25.8}, "LDA against r²SCAN+rVV10": {"on_each_member's_sign": {"agree": 5, "disagree": 0}, "on_each_pair's_order": {"agree": 10, "disagree": 0}, "mean_difference": -51.9, "mean_absolute_difference_as_percent_of_the_mean_size": 15.3, "mean_absolute_difference_in_changes_between_members_as_percent_of_their_mean_size": 13.3}, "one-shot HSE06 against r²SCAN+rVV10": {"on_each_member's_sign": {"agree": 5, "disagree": 0}, "on_each_pair's_order": {"agree": 10, "disagree": 0}, "mean_difference": -24.7, "mean_absolute_difference_as_percent_of_the_mean_size": 9.1, "mean_absolute_difference_in_changes_between_members_as_percent_of_their_mean_size": 28.6}}}, {"quantity": "the film's gap, in eV", "methods_and_checks": ["Single points, in VASP unless another code is named, on r²SCAN+rVV10 structures that the learned potential PET-MAD searched, at 0 K with static nuclei. One-shot HSE06 is HSE06's energy and levels on r²SCAN+rVV10's orbitals, without self-consistency. The crystals' ionisation energies in HSE06, one-shot or self-consistent, against 9 from photoemission on oxides and GaN: 7% off on average (our mark is 10%), and 3 are too large in size; the changes between them are 71% off (mark 50%), and 24 of 27 go the right way. This missed our marks. A search with twice the effort, from another seed, found a lower form, by over 0.02 J/m², in 0 of 40 bare films that keep their phase. The largest gain was 0.00 J/m², or 0% of their mean surface energy. The records give the forms so found, but a film with no such start may have missed as much. One-shot gaps are wider than self-consistent ones by 10% in TiO2, 32% in CeO2, and within 5% of them in our other compounds that had both."], "members": [{"member": "4 layers", "r²SCAN+rVV10": 3.58, "one-shot HSE06": 4.69, "HSE06": 4.7}, {"member": "5 layers", "r²SCAN+rVV10": 3.51, "one-shot HSE06": 4.64}, {"member": "6 layers", "r²SCAN+rVV10": 3.51, "one-shot HSE06": 4.63}, {"member": "8 layers", "r²SCAN+rVV10": 3.5, "one-shot HSE06": 4.63}, {"member": "10 layers", "r²SCAN+rVV10": 3.49, "one-shot HSE06": 4.61}], "agreement": {"margin": 0.05, "all methods": {"on_each_member's_sign": {"agree": 5, "disagree": 0}, "on_each_pair's_order": {"agree": 3, "disagree": 0, "too_close_to_tell": 7}}, "one-shot HSE06 against r²SCAN+rVV10": {"on_each_member's_sign": {"agree": 5, "disagree": 0}, "on_each_pair's_order": {"agree": 3, "disagree": 0, "too_close_to_tell": 7}, "mean_difference": 1.12, "mean_absolute_difference_as_percent_of_the_mean_size": 31.9, "mean_absolute_difference_in_changes_between_members_as_percent_of_their_mean_size": null}}}, {"quantity": "the crystal's ionisation energy through the film's faces, as their mean, in eV", "methods_and_checks": ["Single points, in VASP unless another code is named, on r²SCAN+rVV10 structures that the learned potential PET-MAD searched, at 0 K with static nuclei. One-shot HSE06 is HSE06's energy and levels on r²SCAN+rVV10's orbitals, without self-consistency. The crystals' ionisation energies in HSE06, one-shot or self-consistent, against 9 from photoemission on oxides and GaN: 7% off on average (our mark is 10%), and 3 are too large in size; the changes between them are 71% off (mark 50%), and 24 of 27 go the right way. This missed our marks. A search with twice the effort, from another seed, found a lower form, by over 0.02 J/m², in 0 of 40 bare films that keep their phase. The largest gain was 0.00 J/m², or 0% of their mean surface energy. The records give the forms so found, but a film with no such start may have missed as much. One-shot gaps are wider than self-consistent ones by 10% in TiO2, 32% in CeO2, and within 5% of them in our other compounds that had both."], "members": [{"member": "4 layers", "r²SCAN+rVV10": 7.11, "one-shot HSE06": 7.89, "HSE06": 7.79}, {"member": "5 layers", "r²SCAN+rVV10": 7.26, "one-shot HSE06": 8.04}, {"member": "6 layers", "r²SCAN+rVV10": 7.24, "one-shot HSE06": 8.03}, {"member": "8 layers", "r²SCAN+rVV10": 7.21, "one-shot HSE06": 8.0}, {"member": "10 layers", "r²SCAN+rVV10": 7.21, "one-shot HSE06": 7.99}], "agreement": {"margin": 0.05, "all methods": {"on_each_member's_sign": {"agree": 5, "disagree": 0}, "on_each_pair's_order": {"agree": 4, "disagree": 0, "too_close_to_tell": 6}}, "one-shot HSE06 against r²SCAN+rVV10": {"on_each_member's_sign": {"agree": 5, "disagree": 0}, "on_each_pair's_order": {"agree": 4, "disagree": 0, "too_close_to_tell": 6}, "mean_difference": 0.784, "mean_absolute_difference_as_percent_of_the_mean_size": 10.9, "mean_absolute_difference_in_changes_between_members_as_percent_of_their_mean_size": 9.1}}}, {"quantity": "the mean surface stress, in N/m", "methods_and_checks": ["Single points, in VASP unless another code is named, on r²SCAN+rVV10 structures that the learned potential PET-MAD searched, at 0 K with static nuclei. One-shot HSE06 is HSE06's energy and levels on r²SCAN+rVV10's orbitals, without self-consistency. It hasn't been checked against measurements. A search with twice the effort, from another seed, found a lower form, by over 0.02 J/m², in 0 of 40 bare films that keep their phase. The largest gain was 0.00 J/m², or 0% of their mean surface energy. The records give the forms so found, but a film with no such start may have missed as much."], "members": [{"member": "4 layers", "r²SCAN+rVV10": -2.97}, {"member": "5 layers", "r²SCAN+rVV10": -2.92}, {"member": "6 layers", "r²SCAN+rVV10": -2.91}, {"member": "8 layers", "r²SCAN+rVV10": -2.98}, {"member": "10 layers", "r²SCAN+rVV10": -2.92}]}]}